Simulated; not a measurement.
{"formula": "Am4NiCu3", "space_group": "Pm", "property": "plasma frequency and Fermi velocity", "method": {"name": "r²SCAN", "program": "The DFT code and BoltzTraP2 26.3.1", "known_error": "In our tests on 28 metals, its plasma frequencies missed the measured ones by 13% in the median and were mostly too high, most of all in the magnets Fe and FeSn, at 1.7 and 2.6 times the measured."}, "notes": ["BoltzTraP2 interpolated the bands from 834 irreducible k-points. The sums over the Fermi surface are at 300 K, without spin–orbit coupling. The plasma frequency is Drude's, unscreened. All electrons are taken to have one mean free path λ, which isn't calculated. Correlations that make electrons heavier are left out.", "In reality an actinide's 5f bands are much changed by spin–orbit coupling and by correlation, which are left out, so these figures are only a rough guide wherever those bands reach the Fermi level.", "These are the figures of the magnetic order that is given, and can change much with that order.", "The remaining notes are on the crystal's structure and ground state.", "Nearly all the compounds of Am from which the hull is built are copies of like elements' compounds, so a missing competing phase is likelier than usual.", "A partly filled 5f shell has several states in r²SCAN, and a calculation can end in one that is up to 0.1 eV per atom above the lowest, with another gap and another ranking of the magnetic orders. In our tests, r²SCAN's volumes for metals with moments on americium ran from 4 to 15% too large. In our tests against measurement, r²SCAN bound trivalent americium too weakly, by about 0.8 eV for each Am atom, and tetravalent by 0.4. So it can make americium divalent where it really isn't.", "The ground state's moments on americium are the spins alone, without the orbital moments that spin–orbit coupling brings. In trivalent americium, the usual kind, the orbital moment cancels the spin, so americium may really have no moment.", "DFT can miss strong correlation in the 5f bands of americium, so the real states at the Fermi level may be quite different.", "r²SCAN can give a metal moments that are too large, or that the real one lacks, and can choose the wrong order."], "caution": "The crystal's structure or ground state is in some doubt; see the notes after the results.", "values": {"plasma_frequency_eV": 2.95, "rms_fermi_velocity_1e5_m_per_s": 3.12, "resistivity_times_mean_free_path_1e-16_ohm_m2": 20.6, "lowest_plasma_frequency_eV": 2.64, "highest_plasma_frequency_eV": 3.25, "resistivity_times_mean_free_path_along_best_axis_1e-16_ohm_m2": 17.3, "resistivity_times_mean_free_path_along_worst_axis_1e-16_ohm_m2": 26.0, "spin_polarisation_of_current_percent": -43}, "structure": {"cell": {"a": 5.719, "b": 4.125, "c": 7.611, "beta": 90.96}, "sites": [["Am", "1a", 0, 0, 0], ["Am", "1a", 0.2683, 0, 0.4939], ["Am", "1b", 0.504, 0.5, 0.8584], ["Am", "1b", 0.7598, 0.5, 0.3406], ["Ni", "1a", 0.4887, 0, 0.1398], ["Cu", "1a", 0.7763, 0, 0.6383], ["Cu", "1b", 0.273, 0.5, 0.205], ["Cu", "1b", 0.9913, 0.5, 0.7042]], "relaxed_in": "r²SCAN", "starting_structure": "a guess, made by putting other elements into another crystal's structure, with its cell estimated from like compounds, by learned potentials and a fit to DFT's volumes"}, "ground_state": {"method": "r²SCAN", "program": "dft", "energy_above_hull_meV_per_atom": 19, "magnetic_order": "ferrimagnetic"}, "notes_on_the_results": {"notes": ["The plasma frequency is 3.25 eV along b, 2.92 at 3° from the normal to the ab plane and 2.64 at 3° from a, with a root mean square of 2.95.", "The resistivity times λ is 17.3 × 10⁻¹⁶ Ω m² along b, 20.3 at 7° from the normal to the ab plane and 26.0 at 7° from a, with a harmonic mean of 20.6.", "The mean plasma frequency is 1.57 eV for the majority spin and 2.49 eV for the minority spin, which add in squares. In these sums the two spins have 0.55 and 0.21 states per eV and atom, with root-mean-square velocities of 1.95 and 5.02 × 10⁵ m/s. With one relaxation time, the current's spin polarisation is 43%, in favour of the minority spin.", "The remaining notes are on the crystal's structure and ground state.", "Spin–orbit coupling takes the ground state's density of states at the Fermi level from 0.78 to 1.19 per eV per atom. So large a change may come from a sharp peak, and is then unreliable."]}, "run_times": {"this_property": ["r²SCAN single point with band energies, 7 runs (8 atoms, 504 k-points, spin-polarised): from 1.9 min (bands at 117 k-points) to 4.3 min (bands at 278 k-points) on 16 vCPUs (Intel Xeon), summing to 24 min.", "BoltzTraP2, band interpolation and Boltzmann transport, 3 runs (8 atoms): from 7 s (18 bands, 117 irreducible k-points) to 8 s (19 bands, 834 irreducible k-points) on 4 vCPUs (AMD EPYC), summing to 22 s.", "Together these used 6.3 vCPU-hours."]}}